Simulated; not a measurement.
{"property": "core-level binding energies and their shifts (XPS)", "molecule": "Al(iPr)3", "molecule_name": "triisopropylaluminium", "structure_from": "One conformer of a single free molecule, which r²SCAN+rVV10 in our DFT code relaxed from the learned potential OrbMol's. Some such vapours are largely dimers, and some of these compounds may never have been made.", "series": ["Core levels of compounds of Al, as free molecules, changing the ligands"], "definition": "A binding energy is the energy that takes one electron out of that atom's core shell, with the other electrons relaxed and the nuclei held, as in the main line of an X-ray photoelectron spectrum (XPS). It counts from the vacuum level. A shift is this line less the other, so that a positive one is a higher binding energy. Its initial-state part is the change in the depth of the shell's Kohn–Sham level without a hole, and its final-state part is the rest, which is negative where the hole is better screened. Satellites, multiplets and vibrations are left out.", "method": "Plane-wave PAW DFT in VASP 6.6.1, in r²SCAN, HSE06, RPBE and PBEsol, all on that one structure, with a cutoff of 450 eV, real-space projectors, Gaussian smearing of 0.05 eV and a cube 18 Å wide, with the Coulomb kernel cut off. The PAW files are Al_GW, C and H. Each energy is the difference of two self-consistent total energies, with and without the hole (ΔSCF). The hole is spherical and has no spin, and the rest of the core is frozen. The runs have no spin. The electron leaves the molecule. With a hole the bands' fillings are held, with few or no empty bands, so VASP's warnings of too few bands and of their order are expected. The energy is minimised until a step gains under 3 meV, or for at most 40 steps (twice, if those still gain over 30), in PBEsol from the ground state's orbitals, and then in each other functional from the last one's. That aims at the state which grows out of the ground state, though where the hole pulls an empty level down, electrons can drift into it. Charges are Bader's, from critic2, and count the hole's own. They're only a rough guide to a shift, since a hole makes its atom's basin swell, and the border between two atoms of one element moves easily.", "scale": "The calculation gives only differences, so each functional is made to match one measured line of each element, which no shift depends on: Al 2p3/2 at 72.7 eV from the Fermi level in aluminium (as given by Preobrajenski et al., 2021), with HSE06 made to match r²SCAN on AlCl3 gas instead; C 1s at 290.84 eV in CH4 gas (as given by Wang and Chong, 2025). ", "known_errors": "Our lab check was on free molecules. r²SCAN missed 90 measured shifts between two gases or two atoms of one by 0.14 eV on average, or 7% of their mean size (HSE06 by 0.16 eV, RPBE by 0.21 eV and PBEsol by 0.17 eV), and by 0.8 at most, and had the right sign in 86 of the 86 of 0.2 eV or more. That met our own marks. It didn't cover all of this molecule's elements. The scale of Al is set in a metallic crystal, and carries over to other materials less well. On such scales r²SCAN's binding energies of gases were off from measurements by -0.1 to +0.1 eV for Sn, -1.2 to -0.3 eV for Ti, -1.1 to -0.3 eV for Cr, +0.3 to +0.4 eV for Fe and +0.2 to +0.9 eV for Co (at most 0.3%), and no other element was tested. A distance between such a line and another element's has that error too, and shifts between like compounds should be surer. On the molecules by which we chose the PAW files, r²SCAN's shifts differed on average from those of all-electron PySCF, whose whole core relaxes, by 0.15 eV for Al (6%; 6 molecules; 0.09 eV in the final-state part alone) and 0.05 eV for C (1%; 10 molecules; 0.03 eV in the final-state part alone). A line also depends on its structure: bonds 0.02 Å shorter moved one molecule's Hf 4f by 0.22 eV.", "lines": [{"line": "Al 2p3/2", "atom": "Al1", "which_is": "Al bonded to 3 C", "atoms_like_it_with_itself": 1, "bond_lengths_ang": {"C": [1.97, 1.97, 1.98]}, "binding_energy_eV": {"r²SCAN": 78.66, "HSE06": 78.64, "RPBE": 78.63, "PBEsol": 78.64}, "shifts": [{"from": "free AlCl3's Al bonded to 3 Cl", "eV": {"r²SCAN": -3.98, "HSE06": -4.0, "RPBE": -3.76, "PBEsol": -3.76}, "initial-state_part_in_r²SCAN_eV": -3.58, "final-state_part_in_r²SCAN_eV": -0.4}], "in_r²SCAN": {"bader_charge_without_and_with_the_hole_e": [2.2, 2.14]}}, {"line": "C 1s", "atom": "C2", "which_is": "C bonded to 3 H and C", "atoms_like_it_with_itself": 6, "bond_lengths_ang": {"H": [1.09, 1.09, 1.1], "C": [1.53]}, "binding_energy_eV": {"r²SCAN": 290.18, "HSE06": 290.2, "RPBE": 290.14, "PBEsol": 290.21}, "shifts": [{"from": "free CH4's C bonded to 4 H", "eV": {"r²SCAN": -0.66, "HSE06": -0.64, "RPBE": -0.7, "PBEsol": -0.63}, "initial-state_part_in_r²SCAN_eV": 0.18, "final-state_part_in_r²SCAN_eV": -0.84}], "in_r²SCAN": {"bader_charge_without_and_with_the_hole_e": [0.01, -1.1], "range_of_the_like_atoms'_initial-state_shifts_from_this_one_eV": [-0.01, 0.2]}}, {"line": "C 1s", "atom": "C3", "which_is": "C bonded to H, 2 C and Al", "atoms_like_it_with_itself": 3, "bond_lengths_ang": {"H": [1.1], "C": [1.53, 1.54], "Al": [1.98]}, "binding_energy_eV": {"r²SCAN": 289.31, "HSE06": 289.37, "RPBE": 289.29, "PBEsol": 289.46}, "shifts": [{"from": "free CH4's C bonded to 4 H", "eV": {"r²SCAN": -1.53, "HSE06": -1.47, "RPBE": -1.55, "PBEsol": -1.38}, "initial-state_part_in_r²SCAN_eV": -0.08, "final-state_part_in_r²SCAN_eV": -1.45}], "in_r²SCAN": {"bader_charge_without_and_with_the_hole_e": [-0.58, -1.28]}}], "agreement_of_the_functionals": {"shifts_whose_sign_they_agree_on": 3, "shifts_whose_sign_they_disagree_on": 0, "their_mean_span": "0.16 eV, or 8% of the shifts' mean size"}, "structure": {"about": "In Å. The atoms with lines are numbered.", "atoms": ["Al1 0.00 0.00 0.00", "C2 -2.61 -0.36 1.36", "C3 -0.28 1.92 -0.34", "C -1.22 -0.98 1.20", "C -0.51 -1.05 2.57", "H -3.20 -0.89 2.13", "H -2.55 0.68 1.68", "H -3.18 -0.39 0.43", "H -1.33 -2.01 0.84", "H -0.34 -0.06 2.99", "H -1.11 -1.60 3.30", "H 0.46 -1.56 2.51", "C 1.85 -2.30 -0.32", "C 1.47 -0.94 -0.92", "C 1.02 -1.11 -2.38", "H 2.27 -2.21 0.68", "H 2.59 -2.82 -0.94", "H 0.98 -2.96 -0.25", "H 2.36 -0.30 -0.93", "H 1.78 -1.62 -2.98", "H 0.80 -0.16 -2.87", "H 0.11 -1.73 -2.46", "C 0.96 2.65 -0.86", "C -1.45 2.10 -1.33", "H 0.76 3.71 -1.06", "H 1.32 2.21 -1.79", "H 1.79 2.61 -0.15", "H -0.59 2.40 0.60", "H -1.22 1.64 -2.30", "H -1.65 3.16 -1.53", "H -2.38 1.66 -0.97"]}, "run_times": ["the ground state of a molecule in VASP, in PBEsol and then RPBE and then r²SCAN and then HSE06 (31 atoms): 306 s on 16 vCPUs (AMD EPYC).", "a core hole of a molecule in VASP, in PBEsol and then RPBE and then r²SCAN and then HSE06, 3 runs (31 atoms): 257 to 346 s each on 16 vCPUs (AMD EPYC)."]}